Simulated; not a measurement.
{"formula": "Ni4Sb", "space_group": "I4/m", "property": "relaxed structure and formation energy", "method": {"name": "r²SCAN", "program": "dft", "known_error": "On compounds other than oxides and halides in our tests, it missed measured formation enthalpies by 0.06 eV per atom and volumes by 1.6% on average. Its competing phases and elements may have used any of our builds. Put on one zero, their energies agreed within 0.13 meV per atom in nine of ten, but about one magnetic run in fifty ended in another state."}, "notes": ["A learned potential took the relaxation's first steps, and DFT finished it. No distortion of lower symmetry was looked for, except any that an order of spins or orbitals brings, so the crystal may be unstable against one.", "The values with spin–orbit coupling rest on a further run, with no atom moved. All the others leave it out.", "The hull is built from a list of measured and predicted phases of these elements, in the same method. Most of those were relaxed by a learned potential and then loosely by DFT, which in a few left the potential's cell as it was.", "In our tests the cohesive energies of 22 transition metals missed by 0.4 eV per atom on average, and a compound carries its elements' errors in proportion.", "The states at the Fermi level are averaged over about 0.1 eV.", "The formation energy is relative to ferromagnetic fcc Ni and rhombohedral Sb.", "Our list of phases has no other structure of this formula, so none was compared."], "values": {"formation_energy_eV_per_atom": -0.05, "energy_above_hull_meV_per_atom": 52, "cohesive_energy_eV_per_atom": 4.28, "band_gap_eV": 0.0, "states_at_fermi_level_per_eV_per_atom": 0.79, "unenhanced_sommerfeld_coefficient_mJ_per_K2_per_mol_of_atoms": 1.86, "density_g_per_cm3": 9.78, "volume_Å3_per_atom": 12.1, "magnetic_order": "none", "formation_energy_with_spin_orbit_eV_per_atom": -0.047, "band_gap_with_spin_orbit_eV": 0.0, "states_at_fermi_level_with_spin_orbit_per_eV_per_atom": 0.8, "dimensions_of_bonding": 3, "is_polar": false, "nearest_neighbours_Å": {"Ni–Ni": 2.46, "Ni–Sb": 2.56}, "neighbours": {"Ni": "9 Ni at 2.46 to 2.64 Å and 3 Sb (1 at 2.56 and 2 at 2.61 Å) [cuboctahedron]", "Sb": "12 Ni (4 at 2.56 and 8 at 2.61 Å) [cuboctahedron]"}, "shortest_distances_of_other_pairs_Å": {"Sb–Sb": 3.71}, "lowest_mixture_of_other_formulas": [{"formula": "Ni", "share_of_atoms": 0.6}, {"formula": "NiSb", "space_group": "P6_3/mmc", "share_of_atoms": 0.4, "formation_energy_eV_per_atom": -0.255, "structure_is_from": "the Materials Project"}], "energy_above_that_mixture_meV_per_atom": 52}, "structure": {"cell": {"a": 5.713, "c": 3.709}, "sites": [["Ni", "8h", 0.1927, 0.4044, 0], ["Sb", "2a", 0, 0, 0]], "relaxed_in": "r²SCAN", "before_relaxation": {"source": "a calculated one, made by putting other elements into a structure from the Materials Project or the Crystallography Open Database and relaxing it with the learned potential PET-OMat", "space_group": "I4/m", "cell": {"a": 5.764, "c": 3.741}, "sites": [["Ni", "8h", 0.1924, 0.4043, 0], ["Sb", "2a", 0, 0, 0]]}}, "notes_on_the_results": {"notes": ["No lower state came from starting with parallel or opposed spins."]}, "run_times": {"relaxation_and_ground_state": ["r²SCAN single point, 10 runs: from 8 s (5 atoms, 160 k-points, spin-polarised) to 23 s (5 atoms, 500 k-points, spin-polarised, light settings) on 4 vCPUs (AMD EPYC), summing to 2.3 min.", "r²SCAN single point (10 atoms, 250 k-points, spin-polarised, light settings): 6 s on 16 vCPUs (AMD EPYC).", "r²SCAN relaxation (5 atoms, 640 k-points, 5 steps): 15 s on 4 vCPUs (AMD EPYC).", "r²SCAN single point with band energies (5 atoms, 768 k-points, bands at 537 k-points): 21 s on 4 vCPUs (AMD EPYC).", "r²SCAN single point with density of states (5 atoms, 375 k-points, 3,000-point k-mesh for the density of states): 16 s on 4 vCPUs (AMD EPYC).", "r²SCAN+SOC single point with density of states (5 atoms, 375 k-points, 3,000-point k-mesh for the density of states): 17 s on 16 vCPUs (AMD EPYC).", "Together these used 19 vCPU-minutes."]}}